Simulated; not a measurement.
{"formula": "Cs2CeI4Br2", "space_group": "C2/m", "property": "Bader charges", "method": {"name": "r²SCAN+rVV10, with Bader's analysis of the density", "program": "our DFT code", "known_error": "In our tests on over 100 crystals, our DFT code's and VASP's mean charges of an element differed by 0.01 e in the median, and by about 0.3 e at most, in perchlorates, where our DFT code's match a calculation with all the electrons."}, "notes": ["A Bader charge is not an oxidation state: in a salt it's usually smaller, and in an alloy it also counts how the atoms share the space.", "Our own script averages the atoms' charges, and gives any maximum of the density on a bond between two like atoms of a non-metal or metalloid to those atoms.", "The values leave out spin–orbit coupling.", "The remaining notes are on the crystal's structure and ground state.", "r²SCAN leaves the 4f electron of trivalent Ce at the Fermi level, which can make an insulator a metal. A partly filled 4f shell has several states in r²SCAN, and a calculation can end in one that is up to 0.1 eV per atom above the lowest.", "With spin–orbit coupling a gap in r²SCAN+rVV10 is usually too narrow, so it needn't be nearer the real one than the gap without."], "caution": "The crystal's structure or ground state is in some doubt; see the notes after the results.", "structure": {"cell": {"a": 13.933, "b": 8.29, "c": 8.487, "beta": 127.98}, "sites": [["Cs", "4i", 0.2485, 0, 0.7732], ["Ce", "2a", 0, 0, 0], ["I", "8j", 0.0229, 0.2552, 0.2756], ["Br", "4i", 0.2492, 0, 0.2106]], "relaxed_in": "r²SCAN+rVV10", "starting_structure": "a calculated one, made by putting other elements into a structure from the Materials Project or the Crystallography Open Database and relaxing it with the learned potential PET-OMat"}, "values": {"mean_charges_e": {"Cs": 0.84, "Ce": 1.91, "I": -0.59, "Br": -0.63}, "mean_basin_volumes_Å3": {"Cs": 40.5, "Ce": 19.5, "I": 51.0, "Br": 40.9}}, "ground_state": {"method": "r²SCAN+rVV10", "program": "our DFT code", "energy_above_hull_meV_per_atom": 7, "magnetic_order": "none"}, "notes_on_the_results": {"notes": ["The remaining notes are on the crystal's structure and ground state.", "At its size, the gap in r²SCAN+rVV10 is typically 20 to 40% too narrow, by our tests, and can be under half the real one.", "Its Ce comes out tetravalent, with no moment, which is doubtful in a compound without N, O, F or Cl: in our tests Ce was trivalent in all 30 such compounds that had a gap and a measured structure, though most of their formulas ask for that. So the real crystal, if it exists, may have moments on Ce, and then a narrower gap or none, whatever the method's usual error."]}, "run_times": {"this_property": ["Our DFT code, r²SCAN+rVV10 single point with Bader charges (9 atoms, 5×5×5 k-mesh): 27 s on 16 vCPUs (Intel Xeon)."]}}